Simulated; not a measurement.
{"formula": "Sc3SnC", "space_group": "Pm-3m", "property": "phonon-limited electrical resistivity", "method": {"name": "Harmonic phonons and their coupling to the electrons by linear response in PBEsol, with spin–orbit coupling, and then the Boltzmann equation, whose result our own script scales to the converged plasma energy", "program": "dft", "known_error": "In our tests on 16 heavy metals it gave 0.6 to 1.3 times the measured resistivities, and typically 0.85 times."}, "notes": ["The mesh of phonons stands for a supercell 13 Å wide. The electrons' smearing of 0.4 eV, with which the phonons were calculated, can hide a weak charge-density wave. For the sums over the Fermi surface, the phonons and their coupling were interpolated onto a much denser mesh.", "The wire is a square one along an edge of the cubic cell, whose walls scatter every electron diffusely. Wires in other directions may differ: in our two tests on cubic metals, they gave up to 7% more in NiAl, and about twice as much in ReO₃.", "In our tests on 19 superconductors, which were without spin–orbit coupling, λ in PBEsol missed the value inferred from experiment by a factor of 1.4 on average.", "It's in PBEsol since the DFT code's linear response in r²SCAN doesn't take spin–orbit coupling."], "caution": "Some of these results are doubtful; see the notes after them.", "structure": {"cell": {"a": 4.523}, "sites": [["Sc", "3c", 0, 0.5, 0.5], ["Sn", "1a", 0, 0, 0], ["C", "1b", 0.5, 0.5, 0.5]], "relaxed_in": "r²SCAN", "starting_structure": "a calculated one from the Materials Project"}, "values": {"resistivity_300K_microohm_cm": 23, "resistivity_rise_300K_percent_per_K": 0.41, "resistivity_77K_microohm_cm": 2.1, "resistivity_of_8nm_wire_along_best_of_three_axes_300K_microohm_cm": 55, "current_weighted_mean_free_path_300K_nm": 8.6, "drude_lifetime_300K_fs": 24, "electronic_thermal_conductivity_by_wiedemann_franz_300K_W_per_m_K": 32, "plasma_energy_eV": 3.0, "root_mean_square_fermi_speed_1e6_m_per_s": 0.35, "states_of_both_spins_at_fermi_level_per_eV_per_atom": 0.51, "electron_phonon_coupling_lambda": 0.17, "transport_electron_phonon_coupling": 0.2, "phonon_energy_below_which_half_of_the_transport_coupling_lies_meV": 27, "phonon_energy_below_which_half_of_the_resistivity_at_77K_lies_meV": 23}, "ground_state": {"method": "r²SCAN", "program": "dft", "energy_above_hull_meV_per_atom": 0, "magnetic_order": "none"}, "notes_on_the_results": {"notes": ["The values aren't for the structure given, but for the one to which it relaxes again in PBEsol without spin–orbit coupling, where its volume is 2.8% smaller.", "In μΩ cm, the resistivity is 1207 times the transport coupling, λ_tr, over the square of the plasma energy in eV, times 0.88 for how fully 300 K excites the phonons, and times 0.98 for the rest: the current favours the states that scatter least, and the bands change within kT of the Fermi level. The rise with temperature and the value at 77 K are by Ziman's formula, which at 77 K lay 10 to 80% above the full Boltzmann equation in our tests.", "The mean free path isn't scaled to the converged plasma energy, and its convergence with the mesh for the Fermi surface wasn't checked. With an eighth of the points on the mesh for the Fermi surface, the resistivity comes out within 1%, and the wire's differs by 2%. The full mesh's density of states is within 3% of the converged one. The phonons' own mesh wasn't refined. The phonons were calculated directly at none of the wavevectors that would double the primitive cell, so an instability there could be missed."]}, "run_times": {"this_property": ["PBEsol single point, 2 runs (5 atoms): 5 s (5×5×5 k-mesh) and 6 s (11×11×11 k-mesh) on 4 vCPUs (AMD EPYC).", "PBEsol relaxation (5 atoms, 500 k-points, 5 steps): 7 s on 4 vCPUs (AMD EPYC).", "PBEsol+SOC DFPT electron–phonon coupling with its ground state, Boltzmann resistivity and Eliashberg equations (5 atoms, 9×9×9 k-mesh, 3×3×3 q-mesh, 22×22×22 fine k- and q-mesh): 22 min on 60 vCPUs (Intel Xeon).", "Together these used 22 vCPU-hours."]}}